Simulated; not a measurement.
{"fragment": "B", "formula": "B", "face": "Co(0001)", "about": "Part of a network of reactions for the thermal atomic layer deposition of Co on itself. The slab was cut from the crystal at rev-vdW-DF2's lattice (a = 2.478, c = 4.003 Å), and is 6.0 Å thick, with its lowest 50% of atoms held. It's a magnet in rev-vdW-DF2, with up to 1.7 μB on an atom, and the learned potentials that proposed its structures take no spin. In rev-vdW-DF2's tests of this slab with Cl, CO and an adatom, a finer k-mesh than the energies' moved an energy of adsorption by up to 0.02 eV (1.2%), a wider cell (where the site was the same) by 0.01 eV (0.7%), and more held layers by 0.02 eV (0.9%), where the percentages are of those energies' mean size. r²SCAN+rVV10 makes the clean slab a stronger magnet than rev-vdW-DF2 does (1.80 μB an atom against 1.67), and can stand apart on it: counted from CH₄ and H₂, it puts a C atom 0.67 eV higher, against at most 0.13 on the pure metals without spin.", "method": "Plane-wave PAW DFT. rev-vdW-DF2 made the structures and vibrations, from starts that learned potentials proposed, and r²SCAN+rVV10, optB88-vdW and RPBE are single points on those structures. optB88-vdW is close kin to rev-vdW-DF2, so their agreement shows little, and RPBE has no dispersion, so it binds large fragments too weakly. A star marks what is adsorbed. Each fragment is alone in its cell on a clean face, where a film that grows is crowded and rough. Energies are electronic, with no zero-point energy unless they say so. The slab is Co64, with its lowest 32 atoms held, in a cell of 0.85 nm² by 20 Å, with a dipole correction. Its k-mesh is 2×2 shifted for structures and 3×3 shifted for energies, which are extrapolated from a Gaussian smearing of 0.2 eV. Each energy had a search for lower electronic states. rev-vdW-DF2's also tested for a magnet, and the other methods have spin only where it found one. Free molecules and solids were relaxed in rev-vdW-DF2 too, in cells and meshes of their own, and each method has one cutoff for them and the slab. Atoms count as bonded within 1.22 times the sum of their covalent radii plus 0.1 Å, and hollows of different stacking aren't told apart. Wavenumbers are with the slab held still, so by the reduced mass the stretch of a bond to one of its atoms is too low, by up to about half where that atom is much the lighter.", "search": "The learned potential PET-MAD relaxed 32 starts, which were made by docking it at random sites. Another learned potential relaxed 48 more starts. DFT relaxed 2 of the proposed structures.", "known_errors": ["Against 9 binding energies of H, O and small molecules on Ru, Rh and Ir, derived from measurements, the mean absolute error was 0.33 eV (29% of the mean size) in rev-vdW-DF2, 0.49 (43%) in r²SCAN+rVV10, 0.33 (29%) in optB88-vdW and 0.29 (25%) in RPBE. In rev-vdW-DF2, all of them were too strong. RPBE's error is mostly that of NH₃ and two alkanes, which it binds too weakly or not at all. In rev-vdW-DF2, 7 differences between them of over 0.2 eV (0.61 on average) were 25% off, and 100% had the right sign. So rev-vdW-DF2 missed our pass mark (0.2 eV and 25%, with differences under 50% off and 85% right in sign). Trends between faces are barely tested. No measured case had a halogen, a precursor or a large ligand, or was on Mo or a compound.", "No measured case had B, Si, P, a bare cluster or a C–C scission, and the error in an energy of formation grows with each atom.", "A random 75 early fragments were searched again, about three times as hard and from another seed. In rev-vdW-DF2 that found a state over 0.1 eV lower (3% of a mean formation energy) in 6 of them, by at most 0.8 eV. The larger ones among them had had about 50 to 65 starts on PET-MAD, where later ones have 112."], "formation_energy_eV": {"reaction": "BH3(g) → B* + 1.5 H2(g)", "rev-vdW-DF2": -0.46, "r²SCAN+rVV10": -0.05, "optB88-vdW": -0.33, "RPBE": -0.04, "range": "0.42 eV, 191% of their mean size (0.41 eV without RPBE)", "signs": "agree"}, "in_rev-vdW-DF2": {"bonded": "B to 3 Co", "bonds_to_the_slab_Å": {"B1–Co(s)": [1.88, 1.88, 1.88]}, "bader_charge_e": -0.08, "work_function_eV": {"clean": 5.21, "with_it": 5.28}, "d_band_centre_of_the_bonded_atoms_when_clean_eV": -1.39, "moment_of_the_cell_μB": {"clean": 106.89, "with_it": 105.19}, "largest_move_of_a_slab_atom_Å": 0.08, "wavenumbers_cm-1": "379 391 563", "poses_and_their_eV_above_it_on_the_structures_mesh": [["B to 3 Co", 0.0], ["B to 3 Co", 0.16]], "structure_Å": "B1 0.00 0.00 1.15; Co(s) -1.30 -0.77 0.03; Co(s) 1.31 -0.76 0.03; Co(s) 0.01 1.51 0.03"}, "run_times": ["a search for a fragment's poses with the learned potential PET-MAD (65 atoms): 65 s on 16 vCPUs (AMD EPYC).", "relaxations with a learned potential, and not DFT (65 atoms): 4 s on one shared H100.", "rev-vdW-DF2 relaxation of a slab, 3 runs (64 to 65 atoms): 82 to 562 s each on 16 vCPUs (AMD EPYC, Intel Xeon).", "rev-vdW-DF2 single point on a slab, with a search for lower electronic states, 3 runs (64 to 65 atoms): 163 to 225 s each on 16 vCPUs (AMD EPYC, Intel Xeon).", "r²SCAN+rVV10 single point on a slab, with a search for lower electronic states, 2 runs (64 to 65 atoms): 201 to 273 s each on 16 vCPUs (AMD EPYC).", "optB88-vdW single point on a slab, with a search for lower electronic states, 2 runs (64 to 65 atoms): 120 to 215 s each on 16 vCPUs (AMD EPYC).", "RPBE single point on a slab, with a search for lower electronic states, 2 runs (64 to 65 atoms): 106 to 286 s each on 16 vCPUs (AMD EPYC, Intel Xeon).", "rev-vdW-DF2 force constants of an adsorbate by finite differences in the DFT code (65 atoms): 112 s on 16 vCPUs (AMD EPYC)."]}